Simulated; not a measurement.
{"formula": "LaZn2GaGe", "space_group": "P4/nmm", "property": "optical response and colour of a metal", "method": {"name": "r²SCAN", "program": "dft", "known_error": "In our tests on 21 metals, its reflectance near 633 nm missed the measured one by 4 percentage points in the median, but by 19 to 28 in copper, TiN and AuAl₂, and in an earlier test by 38 in VN."}, "notes": ["The spectrum is that of independent particles, without local fields or spin–orbit coupling. The free electrons' damping isn't calculated, but taken as 0.1 eV. The transitions between bands are smeared by 0.1 eV, and their lifetimes, which would smooth peaks and dips, are left out.", "A reflectance is a flat surface's at normal incidence, and the colour is that of its mirror reflection in daylight. They and ε are means over polarisations. The film is free-standing and has that mean ε, and the sunlight is AM1.5G. The sphere is far smaller than the wavelength, and a value for a range is a mean over photon energy. The dip is the lowest clear local minimum from 390 to 750 nm, and its place is only rough.", "r²SCAN misplaces the f levels of La, so the transitions from or to them are unreliable.", "The lowest plasmon is taken as the first energy at which ε₁ rises through zero with an ε₂ under 2, or under 5 if that zero is sharp. The strongest peak of energy loss can lie far higher. Over 8 eV ε₁ often grazes zero, so the plasmon can be many eV wide, and another zero could have counted. Its energy hasn't been tested against measurement."], "structure": {"origin_choice": 2, "cell": {"a": 4.31, "c": 10.492}, "sites": [["La", "2c", 0.25, 0.25, 0.2523], ["Zn", "2a", 0.75, 0.25, 0], ["Zn", "2c", 0.25, 0.25, 0.6289], ["Ga", "2b", 0.75, 0.25, 0.5], ["Ge", "2c", 0.25, 0.25, 0.8641]], "relaxed_in": "r²SCAN", "starting_structure": "a guess, made by putting other elements into another crystal's structure, and relaxing or resizing it with learned potentials"}, "values": {"unscreened_plasma_energy_of_free_electrons_eV": 3.3, "least_unscreened_plasma_energy_over_polarisations_eV": 1.93, "polarisation_of_plasmon_and_onset": "across c", "lowest_plasmon_eV": 13.44, "interband_onset_eV": null, "reflectance_percent": {"450 nm": 56, "550 nm": 56, "633 nm": 56, "650 nm": 55}, "permittivity_at_633_nm": {"ε1": 3.3, "ε2": 26}, "dip_in_reflectance": {"wavelength_nm": 490, "reflectance_percent": 55}, "interband_ε2": {"0.5 eV": 67, "0.75 eV": 30, "1 eV": 35, "1.25 eV": 38, "1.5 eV": 30, "2 eV": 25, "3 eV": 20, "5 eV": 8.0}, "colour_CIELAB": {"L*": 79, "a*": 0, "b*": 0, "C*": 0}, "sunlight_absorbed_by_an_opaque_piece_percent": 41, "daylight_through_a_10_nm_film_percent": 18, "width_of_hyperbolic_range_eV": 0.0, "absorption_of_a_small_sphere_in_water_um2_per_um3": {"400 to 700 nm": 11, "700 to 1350 nm": 4.4}, "mean_interband_ε2_from_800_to_2500_nm": 37}, "ground_state": {"method": "r²SCAN", "program": "dft", "energy_above_hull_meV_per_atom": 0, "magnetic_order": "none"}, "notes_on_the_results": {"notes": ["The free electrons' plasma energy is 3.30 eV (3.8 across c and 1.9 along c). The plasmon is given for light polarised across c, where the crystal conducts best. That polarisation's ε₁ first rises through zero at 0.93 eV, but with an ε₂ of 33 that is too damped to count as a plasmon. The lowest zero that is sharp, or has little loss, is the plasmon at 13.44 eV.", "For light polarised across c, the ε₂ of the transitions between bands is already over 1 at 0.3 eV, the lowest energy that is looked at, so no onset is given. A clear window, in which it stays under 1 just above the plasmon, is looked for only where the plasmon lies under 5 eV.", "At 633 nm, depending on the polarisation, it reflects 54% across c and 60% along c, a contrast of 6 points.", "The absorption of a small sphere of it in water has no strong, clear peak between 0.5 and 5 eV, but rises to 65 μm² per μm³ by 5 eV. The sphere's plasmon needs ε₁ near −3.5 and a small ε₂.", "From 2.00 eV to 2.70 eV, ε₁ is negative for one polarisation and positive for another, and that is the widest of several such stretches. But to count as hyperbolic it has to be larger in size than ε₂ in both, and no such range is 0.05 eV wide. Within that stretch it comes nearest at 2.36 eV, where ε is 1.9 + 23i across c and −1.4 + 22i along c."]}, "run_times": {"this_property": ["r²SCAN single point with independent-particle optics (10 atoms, 294 k-points, 147-point k-mesh for the optics, 144 bands, k·p interpolation between the k-points): 76 s on 4 vCPUs (AMD EPYC)."]}}